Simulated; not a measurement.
{"fragment": "BHCl", "formula": "BHCl", "face": "Co(0001)", "about": "Part of a network of reactions for the thermal atomic layer deposition of Co on itself. The slab was cut from the crystal at rev-vdW-DF2's lattice (a = 2.478, c = 4.003 Å), and is 6.0 Å thick, with its lowest 50% of atoms held. It's a magnet in rev-vdW-DF2, with up to 1.7 μB on an atom, and the learned potentials that proposed its structures take no spin. In rev-vdW-DF2's tests of this slab with Cl, CO and an adatom, a finer k-mesh than the energies' moved an energy of adsorption by up to 0.02 eV (1.2%), a wider cell (where the site was the same) by 0.01 eV (0.7%), and more held layers by 0.02 eV (0.9%), where the percentages are of those energies' mean size. r²SCAN+rVV10 makes the clean slab a stronger magnet than rev-vdW-DF2 does (1.80 μB an atom against 1.67), and can stand apart on it: counted from CH₄ and H₂, it puts a C atom 0.67 eV higher, against at most 0.13 on the pure metals without spin.", "method": "Plane-wave PAW DFT. rev-vdW-DF2 made the structures and vibrations, from starts that learned potentials proposed, and r²SCAN+rVV10, optB88-vdW and RPBE are single points on those structures. optB88-vdW is close kin to rev-vdW-DF2, so their agreement shows little, and RPBE has no dispersion, so it binds large fragments too weakly. A star marks what is adsorbed. Each fragment is alone in its cell on a clean face, where a film that grows is crowded and rough. Energies are electronic, with no zero-point energy unless they say so. The slab is Co64, with its lowest 32 atoms held, in a cell of 0.85 nm² by 22.5 Å, with a dipole correction. Its k-mesh is 2×2 shifted for structures and 3×3 shifted for energies, which are extrapolated from a Gaussian smearing of 0.2 eV. Each energy had a search for lower electronic states. rev-vdW-DF2's also tested for a magnet, and the other methods have spin only where it found one. Free molecules and solids were relaxed in rev-vdW-DF2 too, in cells and meshes of their own, and each method has one cutoff for them and the slab. Atoms count as bonded within 1.22 times the sum of their covalent radii plus 0.1 Å, and hollows of different stacking aren't told apart. Wavenumbers are with the slab held still, so by the reduced mass the stretch of a bond to one of its atoms is too low, by up to about half where that atom is much the lighter.", "search": "The learned potential PET-MAD relaxed 40 starts, which were made by docking it at random sites. It then tried 16 changes to the lowest. Another learned potential relaxed 96 more starts. DFT relaxed 4 of the proposed structures.", "known_errors": ["Against 9 binding energies of H, O and small molecules on Ru, Rh and Ir, derived from measurements, the mean absolute error was 0.33 eV (29% of the mean size) in rev-vdW-DF2, 0.49 (43%) in r²SCAN+rVV10, 0.33 (29%) in optB88-vdW and 0.29 (25%) in RPBE. In rev-vdW-DF2, all of them were too strong. RPBE's error is mostly that of NH₃ and two alkanes, which it binds too weakly or not at all. In rev-vdW-DF2, 7 differences between them of over 0.2 eV (0.61 on average) were 25% off, and 100% had the right sign. So rev-vdW-DF2 missed our pass mark (0.2 eV and 25%, with differences under 50% off and 85% right in sign). Trends between faces are barely tested. No measured case had a halogen, a precursor or a large ligand, or was on Mo or a compound.", "A random 75 early fragments were searched again, about three times as hard and from another seed. In rev-vdW-DF2 that found a state over 0.1 eV lower (3% of a mean formation energy) in 6 of them, by at most 0.8 eV. The larger ones among them had had about 50 to 65 starts on PET-MAD, where later ones have 112."], "first_starts_that_became_something_else_on_PET-MAD": {"BCl* + H*": 28, "BH* + Cl*": 5, "B* + Cl* + H*": 1}, "formation_energy_eV": {"reaction": "BH3(g) + HCl(g) → BHCl* + 1.5 H2(g)", "rev-vdW-DF2": -2.49, "r²SCAN+rVV10": -2.4, "optB88-vdW": -2.36, "RPBE": -1.79, "range": "0.70 eV, 31% of their mean size (0.13 eV without RPBE)", "signs": "agree"}, "in_rev-vdW-DF2": {"bonded": "B to 3 Co; H to 1 Co", "bonds_to_the_slab_Å": {"B1–Co(s)": [1.92, 2.09, 2.1], "H2–Co(s)": [1.56]}, "own_bonds_Å": {"B1–H2": 1.41, "B1–Cl3": 1.76}, "bader_charge_e": -0.24, "bader_charges_e": {"B1": 0.7, "H2": -0.28, "Cl3": -0.66}, "work_function_eV": {"clean": 5.21, "with_it": 5.25}, "d_band_centre_of_the_bonded_atoms_when_clean_eV": -1.39, "moment_of_the_cell_μB": {"clean": 106.89, "with_it": 105.47}, "largest_move_of_a_slab_atom_Å": 0.07, "wavenumbers_cm-1": "50 73 185 226 359 395 858 1101 1801", "structure_Å": "B1 0.00 0.00 1.46; H2 0.00 1.40 1.60; Cl3 -0.01 -0.62 3.11; Co(s) -1.26 -0.91 0.04; Co(s) 1.24 -0.90 0.03; Co(s) -0.01 1.30 0.05"}, "run_times": ["a search for a fragment's poses with the learned potential PET-MAD (67 atoms): 159 s on 16 vCPUs (AMD EPYC).", "relaxations with a learned potential, and not DFT (67 atoms): 12 s on one shared H100.", "rev-vdW-DF2 relaxation of a slab, 5 runs (64 to 67 atoms): 82 to 248 s each on 16 vCPUs (AMD EPYC, Intel Xeon).", "rev-vdW-DF2 single point on a slab, with a search for lower electronic states, 3 runs (64 to 67 atoms): 137 to 294 s each on 16 vCPUs (AMD EPYC, Intel Xeon).", "r²SCAN+rVV10 single point on a slab, with a search for lower electronic states, 2 runs (64 to 67 atoms): 241 to 657 s each on 16 vCPUs (AMD EPYC, Intel Xeon).", "optB88-vdW single point on a slab, with a search for lower electronic states, 2 runs (64 to 67 atoms): 277 to 714 s each on 16 vCPUs (Intel Xeon).", "RPBE single point on a slab, with a search for lower electronic states, 2 runs (64 to 67 atoms): 124 to 129 s each on 16 vCPUs (AMD EPYC).", "rev-vdW-DF2 force constants of an adsorbate by finite differences in the DFT code (67 atoms): 390 s on 16 vCPUs (Intel Xeon)."]}